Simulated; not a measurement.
{"material": "amorphous Al₀.₇Si₀.₃O₁.₂N₀.₃ on monolayer WSe₂", "family": "amorphous insulators on monolayer channels", "design": {"channel": "WSe2", "host": "Al", "guest": "Si", "share": 0.3, "nitrogen": 0.2}, "what": "one periodic stack of amorphous Al₀.₇Si₀.₃O₁.₂N₀.₃ and monolayer WSe₂, with two interfaces", "formula": "Al42W12H8N18O76Se24Si18", "method": "A stack is periodic, with one perfect trigonal prismatic sheet of 12 formula units between the two faces of a film of the insulator. The film was melted and quenched alone by the learned potential PET-MAD, with every mass set to 25 u, and four hydrogens on each face, which extra anions balance (two H₂O in an oxide). Restraints kept it within 21 Å, the anions apart, and each hydrogen on an anion near its face. That potential, with D3's dispersion, laid the sheet on the film and set the stack's height. Then r²SCAN+rVV10 relaxed its atoms for up to about eight steps at Γ, and r²SCAN at one other k-point lined up the sheet and the film's middle by the potentials at their atoms. The insulator's edges are medians over 6 cells of the glass alone, which PET-MAD quenched and r²SCAN relaxed. They are from PBE0 with 1/ε∞ of exact exchange, in one snapshot of PET-MAD's zero-point and 300 K vibrations. The sheet is cut from the 2H crystal, as r²SCAN+rVV10 relaxes that. Its edges are the free sheet's in HSE06, each moved as spin–orbit coupling moves r²SCAN's. The code is our DFT code, but for the crystal, the spin–orbit shifts and the glass's ε∞, which are VASP's.", "check_against_measurements": {"summary": "This method failed its check, against 20 barriers for holes by photoemission on MoS₂ and WS₂ of one or more layers. A change of insulator was 1.31 eV off (root mean square), where 0.5 was allowed and predicting no change gives 1.28. The values were 1.0 eV off, and the worst, one each of TiO₂ and ZnO, 2.5 eV. Three changes of channel on silica were 0.95 eV off, against 0.57. Six conduction edges by internal photoemission were from 0.4 eV too low to 1.4 eV too high. These figures are from before hydrogen was tethered to the anions in the melt. The channel's gap, which the barrier for electrons subtracts, is unchecked, as are the density, the permittivity and the bonds.", "properties": {}}, "caveats": ["The barriers rest on the dipoles of the film's faces, which the potential and the assumed amount of hydrogen set, and the standard errors leave that out. The potential feels no long-range field, and nothing keeps a film unpolarised. So a stack's barriers are for the film's middle, between faces whose own can differ by 2 eV. An insulator that is grown on a sheet may meet it quite differently, and its screening of the sheet's gap isn't included.", "A stack has a gap if r²SCAN gives it over 0.3 eV at its one k-point. The others are averaged in, and the mean is unsound if they are the majority.", "By our own rule, a cell is partly crystallised if its cations' strongest Bragg peak is over half a perfect crystal's. Glassy ones have 0.15 to 0.4 of it, and some lie between.", "The hybrid's gaps of these glasses can miss those of real films by about 2 eV either way. Silica's is 9.9 eV against a measured 8.9 (Afanas'ev and Stesmans, 2000).", "The quick quench leaves defects in some films, such as molecules of water, or silicon with under four anions."], "this_stack": {"electron_barrier_ev": 1.57, "hole_barrier_ev": 3.132, "r2scan_gap_at_one_k_point_ev": 2.259}, "mean_of_all_stacks": {"electron_barrier_ev": 1.328, "hole_barrier_ev": 3.376, "percent_with_a_gap": 93.75}, "partly_crystallised": false, "strongest_bragg_peak_of_the_cations": 0.145, "closest_pair_across_without_hydrogen": {"atoms": "Se–N", "angstrom": 3.09}, "hydrogens_on_no_anion": 0, "oxygens_with_two_or_more_hydrogens": 0, "silicons_with_under_four_anions": 0, "quench_ps": 14.4, "structure_from_learned_potential": {"lattice_angstrom": [[11.424, 0.0, 0.0], [-5.712, 9.894, 0.0], [0.0, 0.0, 27.439]], "sites_fractional": [["W", 0.1823, 0.6712, 0.0552], ["Se", 0.8496, 0.3373, 0.9952], ["Se", 0.8504, 0.3377, 0.1167], ["W", 0.3487, 0.0039, 0.0562], ["Se", 0.0152, 0.6702, 0.9947], ["Se", 0.016, 0.6701, 0.1166], ["W", 0.1826, 0.1699, 0.0559], ["Se", 0.8494, 0.8365, 0.9954], ["Se", 0.8495, 0.8363, 0.1169], ["W", 0.3499, 0.5034, 0.0553], ["Se", 0.0165, 0.1695, 0.9953], ["Se", 0.0168, 0.1712, 0.1168], ["W", 0.5143, 0.8353, 0.0565], ["Se", 0.1831, 0.5034, 0.9949], ["Se", 0.1828, 0.5047, 0.1144], ["W", 0.5157, 0.3367, 0.0558], ["Se", 0.1828, 0.0033, 0.995], ["Se", 0.1819, 0.0035, 0.1169], ["W", 0.6826, 0.6699, 0.0561], ["Se", 0.3493, 0.3359, 0.9948], ["Se", 0.3488, 0.337, 0.1164], ["W", 0.8514, 0.0035, 0.0564], ["Se", 0.5168, 0.6707, 0.9953], ["Se", 0.5152, 0.6692, 0.1167], ["W", 0.6831, 0.1722, 0.0562], ["Se", 0.3501, 0.8386, 0.9956], ["Se", 0.3478, 0.8366, 0.1169], ["W", 0.8495, 0.5037, 0.0558], ["Se", 0.516, 0.1701, 0.9954], ["Se", 0.5158, 0.1708, 0.1167], ["W", 0.0159, 0.8367, 0.0559], ["Se", 0.6826, 0.5033, 0.9952], ["Se", 0.6826, 0.5032, 0.1165], ["W", 0.0159, 0.3365, 0.0555], ["Se", 0.6832, 0.0033, 0.9972], ["Se", 0.6829, 0.0038, 0.1165], ["Al", 0.9548, 0.6398, 0.5082], ["Al", 0.443, 0.6452, 0.6767], ["O", 0.752, 0.3607, 0.4319], ["O", 0.8935, 0.3885, 0.3603], ["O", 0.99, 0.1586, 0.5688], ["Al", 0.0767, 0.7202, 0.5932], ["O", 0.8671, 0.8686, 0.5645], ["O", 0.0104, 0.1474, 0.7695], ["O", 0.0128, 0.8183, 0.6225], ["O", 0.501, 0.1552, 0.4575], ["Al", 0.5875, 0.3268, 0.4434], ["O", 0.6808, 0.641, 0.6206], ["N", 0.9277, 0.2075, 0.8784], ["Si", 0.2687, 0.3719, 0.5419], ["Al", 0.8094, 0.3261, 0.3023], ["Al", 0.4296, 0.2295, 0.8128], ["O", 0.6029, 0.6007, 0.7737], ["O", 0.3158, 0.1151, 0.8542], ["Al", 0.1758, 0.1001, 0.4847], ["O", 0.3613, 0.8663, 0.32], ["Si", 0.8121, 0.8148, 0.5058], ["N", 0.8466, 0.5856, 0.7616], ["Si", 0.3523, 0.5579, 0.4212], ["Al", 0.032, 0.3844, 0.8614], ["O", 0.5517, 0.9264, 0.648], ["Al", 0.3372, 0.0112, 0.3121], ["Si", 0.2131, 0.5879, 0.7578], ["Si", 0.0707, 0.3688, 0.2612], ["N", 0.1353, 0.1594, 0.3317], ["O", 0.4552, 0.1265, 0.77], ["O", 0.0311, 0.2136, 0.2531], ["O", 0.3882, 0.7413, 0.889], ["N", 0.2217, 0.2766, 0.4923], ["O", 0.1029, 0.1011, 0.4274], ["O", 0.5987, 0.7856, 0.7153], ["O", 0.2051, 0.8102, 0.8698], ["N", 0.6164, 0.3597, 0.8184], ["O", 0.4107, 0.3764, 0.3065], ["O", 0.2705, 0.2473, 0.6904], ["O", 0.2466, 0.9956, 0.4697], ["O", 0.3991, 0.8915, 0.4201], ["Al", 0.5368, 0.2203, 0.5913], ["Al", 0.752, 0.1264, 0.8682], ["O", 0.5618, 0.7804, 0.8127], ["O", 0.1377, 0.0128, 0.5421], ["Al", 0.763, 0.4486, 0.3745], ["O", 0.9808, 0.6994, 0.288], ["Si", 0.5036, 0.8405, 0.8516], ["O", 0.3433, 0.3092, 0.7798], ["O", 0.4259, 0.5032, 0.5374], ["O", 0.1518, 0.4251, 0.7632], ["Si", 0.7287, 0.3104, 0.8311], ["Al", 0.977, 0.9684, 0.77], ["Al", 0.608, 0.4795, 0.6503], ["O", 0.1062, 0.6435, 0.3587], ["Al", 0.1179, 0.9314, 0.6678], ["O", 0.902, 0.4132, 0.8181], ["N", 0.6556, 0.6902, 0.5217], ["Al", 0.0166, 0.0235, 0.5785], ["O", 0.9393, 0.3841, 0.2612], ["Al", 0.8451, 0.7191, 0.5964], ["N", 0.0565, 0.8944, 0.8082], ["Al", 0.2473, 0.9378, 0.53], ["Al", 0.3666, 0.0178, 0.4254], ["O", 0.0699, 0.609, 0.6394], ["O", 0.4958, 0.5867, 0.4421], ["Al", 0.1902, 0.7058, 0.685], ["O", 0.2851, 0.4004, 0.3965], ["Al", 0.002, 0.7521, 0.7643], ["Al", 0.4435, 0.9877, 0.6689], ["O", 0.66, 0.2529, 0.5433], ["O", 0.0483, 0.355, 0.4136], ["Al", 0.414, 0.3633, 0.7201], ["N", 0.9059, 0.345, 0.591], ["O", 0.4889, 0.1647, 0.302], ["Si", 0.0006, 0.6995, 0.3468], ["O", 0.058, 0.8672, 0.3535], ["O", 0.8663, 0.0638, 0.3257], ["O", 0.2198, 0.9631, 0.268], ["O", 0.1, 0.0674, 0.6376], ["O", 0.3065, 0.0593, 0.3725], ["O", 0.4532, 0.6702, 0.6154], ["O", 0.5751, 0.4298, 0.4857], ["Si", 0.6297, 0.9389, 0.6974], ["N", 0.2577, 0.8907, 0.6683], ["O", 0.5184, 0.353, 0.6088], ["O", 0.6395, 0.9498, 0.8864], ["Al", 0.8753, 0.3075, 0.4293], ["N", 0.1628, 0.7488, 0.5341], ["O", 0.7031, 0.1547, 0.3162], ["O", 0.8673, 0.6195, 0.3793], ["Si", 0.9999, 0.0954, 0.294], ["O", 0.8533, 0.2218, 0.4877], ["O", 0.093, 0.3047, 0.6451], ["O", 0.4154, 0.061, 0.5555], ["O", 0.5563, 0.1657, 0.6544], ["Al", 0.1981, 0.9473, 0.8462], ["Al", 0.2599, 0.3391, 0.3328], ["O", 0.7799, 0.0539, 0.7084], ["O", 0.5273, 0.9768, 0.7304], ["O", 0.4628, 0.9413, 0.8252], ["Al", 0.5569, 0.647, 0.5785], ["O", 0.159, 0.4281, 0.5547], ["Si", 0.5444, 0.5495, 0.4917], ["O", 0.114, 0.5467, 0.8862], ["Si", 0.5392, 0.0538, 0.7828], ["Al", 0.5511, 0.0995, 0.5108], ["O", 0.7798, 0.122, 0.407], ["N", 0.894, 0.6021, 0.572], ["Al", 0.8437, 0.3379, 0.5283], ["O", 0.5818, 0.3818, 0.7171], ["Al", 0.6849, 0.3088, 0.6913], ["Si", 0.1886, 0.2363, 0.6424], ["O", 0.2619, 0.5628, 0.4661], ["O", 0.4767, 0.5095, 0.6842], ["O", 0.5753, 0.3737, 0.3839], ["Al", 0.8505, 0.1867, 0.7505], ["Al", 0.0515, 0.8734, 0.2806], ["O", 0.607, 0.9915, 0.4986], ["O", 0.716, 0.2527, 0.8857], ["N", 0.7084, 0.149, 0.8013], ["O", 0.0117, 0.8825, 0.7187], ["O", 0.967, 0.9576, 0.2668], ["O", 0.8285, 0.9435, 0.4767], ["N", 0.0821, 0.6243, 0.746], ["O", 0.7092, 0.4014, 0.3098], ["O", 0.3614, 0.6499, 0.3762], ["N", 0.1873, 0.3576, 0.8503], ["Al", 0.076, 0.4766, 0.3634], ["Al", 0.1453, 0.2794, 0.4333], ["O", 0.6092, 0.9096, 0.3563], ["O", 0.8018, 0.871, 0.777], ["O", 0.2728, 0.6584, 0.8106], ["N", 0.8388, 0.3361, 0.7258], ["O", 0.7569, 0.4521, 0.6531], ["O", 0.1469, 0.4145, 0.317], ["Si", 0.7363, 0.0569, 0.3508], ["O", 0.9054, 0.7541, 0.4863], ["Al", 0.6708, 0.4949, 0.7736], ["Al", 0.139, 0.039, 0.3731], ["N", 0.3099, 0.6557, 0.7081], ["Si", 0.9184, 0.4879, 0.7574], ["O", 0.2684, 0.2917, 0.5912], ["Al", 0.8991, 0.4843, 0.6181], ["Al", 0.4396, 0.8267, 0.3714], ["Si", 0.233, 0.6871, 0.8652], ["Al", 0.5305, 0.3348, 0.3213], ["N", 0.1869, 0.4713, 0.2199], ["Al", 0.1734, 0.2931, 0.7855], ["Si", 0.6494, 0.7568, 0.7712], ["Al", 0.7579, 0.0476, 0.4694], ["Si", 0.025, 0.3044, 0.5914], ["Al", 0.1485, 0.5691, 0.5074], ["N", 0.9692, 0.4916, 0.4912], ["H", 0.5709, 0.1535, 0.3063], ["H", 0.2738, 0.7868, 0.3138], ["H", 0.2744, 0.4701, 0.2172], ["H", 0.205, 0.5671, 0.2175], ["H", 0.6363, 0.9365, 0.9222], ["H", 0.1948, 0.3024, 0.878], ["H", 0.2769, 0.4466, 0.8508], ["H", 0.9781, 0.1557, 0.8786]]}, "structure_after_r2scan": {"lattice_angstrom": [[11.424, 0.0, 0.0], [-5.712, 9.894, 0.0], [0.0, 0.0, 27.439]], "sites_fractional": [["W", 0.2368, 0.7305, 0.0516], ["Se", 0.903, 0.3959, 0.9915], ["Se", 0.9038, 0.3961, 0.1138], ["W", 0.4033, 0.063, 0.0528], ["Se", 0.0687, 0.7288, 0.9912], ["Se", 0.0704, 0.7289, 0.1132], ["W", 0.2363, 0.229, 0.0528], ["Se", 0.9037, 0.896, 0.9913], ["Se", 0.9032, 0.8956, 0.1137], ["W", 0.4041, 0.5627, 0.052], ["Se", 0.071, 0.2292, 0.9917], ["Se", 0.0698, 0.2292, 0.1138], ["W", 0.5689, 0.8957, 0.0523], ["Se", 0.2367, 0.5617, 0.9917], ["Se", 0.2378, 0.5647, 0.1119], ["W", 0.5694, 0.3955, 0.0527], ["Se", 0.2363, 0.0622, 0.9918], ["Se", 0.2358, 0.0619, 0.1136], ["W", 0.7372, 0.7297, 0.0524], ["Se", 0.4029, 0.3948, 0.9915], ["Se", 0.4028, 0.3963, 0.1134], ["W", 0.9046, 0.0624, 0.0526], ["Se", 0.5709, 0.7298, 0.9912], ["Se", 0.5699, 0.7293, 0.113], ["W", 0.7363, 0.2309, 0.0527], ["Se", 0.4034, 0.8984, 0.9912], ["Se", 0.4027, 0.8954, 0.1133], ["W", 0.9035, 0.5621, 0.0525], ["Se", 0.569, 0.2294, 0.9918], ["Se", 0.5697, 0.2295, 0.1139], ["W", 0.0692, 0.8953, 0.0525], ["Se", 0.7364, 0.5619, 0.9917], ["Se", 0.7369, 0.5628, 0.1133], ["W", 0.0693, 0.3952, 0.0525], ["Se", 0.7381, 0.0647, 0.9927], ["Se", 0.7364, 0.0625, 0.1131], ["Al", 0.9462, 0.6303, 0.5096], ["Al", 0.4311, 0.6332, 0.677], ["O", 0.7406, 0.348, 0.4325], ["O", 0.8784, 0.3724, 0.3605], ["O", 0.9787, 0.1468, 0.5701], ["Al", 0.0657, 0.7089, 0.5946], ["O", 0.8548, 0.8574, 0.5655], ["O", 0.9998, 0.1343, 0.771], ["O", 0.0018, 0.8083, 0.6233], ["O", 0.4914, 0.1424, 0.4582], ["Al", 0.5763, 0.3143, 0.4443], ["O", 0.6697, 0.6301, 0.6215], ["N", 0.916, 0.1931, 0.8801], ["Si", 0.2575, 0.3599, 0.5424], ["Al", 0.7942, 0.3108, 0.3025], ["Al", 0.4195, 0.2177, 0.8141], ["O", 0.5899, 0.5877, 0.7751], ["O", 0.3044, 0.1015, 0.8547], ["Al", 0.1651, 0.0888, 0.4853], ["O", 0.3516, 0.8567, 0.3192], ["Si", 0.8006, 0.8035, 0.5067], ["N", 0.836, 0.5737, 0.7631], ["Si", 0.3396, 0.545, 0.4211], ["Al", 0.0207, 0.3699, 0.864], ["O", 0.5406, 0.9145, 0.6498], ["Al", 0.3231, 0.9992, 0.3126], ["Si", 0.202, 0.5736, 0.7584], ["Si", 0.0535, 0.3515, 0.2599], ["N", 0.1228, 0.1452, 0.3317], ["O", 0.4453, 0.1146, 0.7714], ["O", 0.0129, 0.1956, 0.2534], ["O", 0.3757, 0.7262, 0.8897], ["N", 0.2116, 0.2655, 0.4926], ["O", 0.0916, 0.0889, 0.4281], ["O", 0.5873, 0.7728, 0.7163], ["O", 0.1934, 0.795, 0.8689], ["N", 0.6064, 0.3477, 0.8198], ["O", 0.3981, 0.3645, 0.3071], ["O", 0.2614, 0.2355, 0.6906], ["O", 0.2374, 0.9852, 0.4708], ["O", 0.3868, 0.8797, 0.4191], ["Al", 0.5272, 0.2096, 0.5923], ["Al", 0.7396, 0.1136, 0.8727], ["O", 0.5511, 0.7696, 0.8136], ["O", 0.1266, 0.0023, 0.5428], ["Al", 0.7498, 0.4343, 0.375], ["O", 0.9682, 0.6845, 0.2897], ["Si", 0.491, 0.8272, 0.8529], ["O", 0.3325, 0.2966, 0.7807], ["O", 0.4145, 0.4918, 0.5379], ["O", 0.1426, 0.4112, 0.763], ["Si", 0.7182, 0.2983, 0.833], ["Al", 0.9657, 0.956, 0.7717], ["Al", 0.5974, 0.4685, 0.6511], ["O", 0.0915, 0.6271, 0.3605], ["Al", 0.1071, 0.9201, 0.6689], ["O", 0.8907, 0.4004, 0.8195], ["N", 0.644, 0.6781, 0.5222], ["Al", 0.0052, 0.0116, 0.5794], ["O", 0.9236, 0.3693, 0.2614], ["Al", 0.8341, 0.7081, 0.5972], ["N", 0.0422, 0.8806, 0.8105], ["Al", 0.2362, 0.927, 0.5312], ["Al", 0.3558, 0.0067, 0.4258], ["O", 0.0579, 0.5982, 0.6411], ["O", 0.4833, 0.5741, 0.4423], ["Al", 0.1789, 0.6945, 0.6865], ["O", 0.2708, 0.3878, 0.3964], ["Al", 0.9905, 0.7401, 0.7663], ["Al", 0.4327, 0.9763, 0.6701], ["O", 0.65, 0.2415, 0.5444], ["O", 0.0332, 0.3393, 0.4136], ["Al", 0.403, 0.352, 0.721], ["N", 0.895, 0.3334, 0.5918], ["O", 0.4746, 0.1524, 0.3023], ["Si", 0.9878, 0.6848, 0.3485], ["O", 0.0449, 0.8528, 0.3551], ["O", 0.854, 0.0495, 0.3276], ["O", 0.2045, 0.9477, 0.269], ["O", 0.0893, 0.0562, 0.6383], ["O", 0.2937, 0.0467, 0.3732], ["O", 0.4419, 0.6589, 0.6157], ["O", 0.5633, 0.4179, 0.4861], ["Si", 0.6187, 0.9268, 0.6992], ["N", 0.2468, 0.8791, 0.6695], ["O", 0.5084, 0.3422, 0.6094], ["O", 0.6257, 0.9352, 0.8882], ["Al", 0.8595, 0.2898, 0.4283], ["N", 0.1514, 0.7385, 0.5353], ["O", 0.689, 0.1397, 0.3168], ["O", 0.8531, 0.6053, 0.3803], ["Si", 0.9857, 0.0802, 0.2948], ["O", 0.8403, 0.2094, 0.4878], ["O", 0.0841, 0.2945, 0.6459], ["O", 0.4047, 0.0504, 0.5567], ["O", 0.5458, 0.1545, 0.6557], ["Al", 0.1867, 0.9337, 0.847], ["Al", 0.2457, 0.3256, 0.3324], ["O", 0.769, 0.0411, 0.7106], ["O", 0.5173, 0.9646, 0.7325], ["O", 0.4519, 0.9295, 0.827], ["Al", 0.5451, 0.6342, 0.579], ["O", 0.1486, 0.4156, 0.5556], ["Si", 0.5325, 0.5378, 0.492], ["O", 0.102, 0.5326, 0.8876], ["Si", 0.5293, 0.0421, 0.7848], ["Al", 0.5407, 0.0881, 0.5121], ["O", 0.7629, 0.1062, 0.4075], ["N", 0.8841, 0.5916, 0.5735], ["Al", 0.835, 0.3279, 0.5287], ["O", 0.5704, 0.3704, 0.7186], ["Al", 0.6733, 0.2975, 0.693], ["Si", 0.1785, 0.225, 0.6429], ["O", 0.2497, 0.55, 0.4662], ["O", 0.4654, 0.4979, 0.6848], ["O", 0.5621, 0.3591, 0.3846], ["Al", 0.8379, 0.1742, 0.7527], ["Al", 0.0365, 0.8578, 0.2818], ["O", 0.594, 0.9778, 0.5002], ["O", 0.7064, 0.2425, 0.8878], ["N", 0.6972, 0.1366, 0.8042], ["O", 0.0024, 0.8708, 0.7203], ["O", 0.9505, 0.9406, 0.2684], ["O", 0.8163, 0.9319, 0.4775], ["N", 0.0715, 0.6111, 0.7477], ["O", 0.6957, 0.3882, 0.3102], ["O", 0.3496, 0.6368, 0.3759], ["N", 0.1755, 0.3433, 0.8519], ["Al", 0.0613, 0.4603, 0.3631], ["Al", 0.1328, 0.2669, 0.4339], ["O", 0.5953, 0.8935, 0.3561], ["O", 0.7906, 0.8569, 0.7777], ["O", 0.2615, 0.6408, 0.8117], ["N", 0.8257, 0.3225, 0.7277], ["O", 0.7459, 0.4408, 0.6546], ["O", 0.1319, 0.3999, 0.3157], ["Si", 0.7218, 0.0413, 0.3511], ["O", 0.8954, 0.744, 0.4878], ["Al", 0.6598, 0.4835, 0.7751], ["Al", 0.1255, 0.0257, 0.3738], ["N", 0.2987, 0.6438, 0.709], ["Si", 0.9069, 0.4752, 0.759], ["O", 0.2586, 0.2803, 0.5917], ["Al", 0.8878, 0.4725, 0.6192], ["Al", 0.4253, 0.8126, 0.3706], ["Si", 0.2209, 0.6715, 0.8659], ["Al", 0.5176, 0.3227, 0.3221], ["N", 0.1631, 0.4463, 0.2158], ["Al", 0.1622, 0.2801, 0.787], ["Si", 0.6377, 0.7442, 0.7722], ["Al", 0.7442, 0.0346, 0.4704], ["Si", 0.0146, 0.2934, 0.5923], ["Al", 0.1381, 0.56, 0.5077], ["N", 0.9593, 0.4821, 0.4929], ["H", 0.5548, 0.1391, 0.3061], ["H", 0.271, 0.7787, 0.3067], ["H", 0.2451, 0.4372, 0.2092], ["H", 0.1875, 0.5439, 0.2131], ["H", 0.6385, 0.899, 0.9188], ["H", 0.1797, 0.2847, 0.879], ["H", 0.2659, 0.4312, 0.8535], ["H", 0.9673, 0.1431, 0.8847]]}, "definitions": "The barrier for holes is the channel's valence edge less the insulator's, and that for electrons is the insulator's conduction edge less the channel's. By our own rule, the glass's valence edge passes over one filled level for every 20 anions, which in oxides usually puts it 0.2 to 0.7 eV under the highest, and with nitrogen can put it further. Its conduction edge passes over up to as many empty levels that are spread over fewer than ten atoms.", "run_times": ["r²SCAN and HSE06 on the channel in our DFT code, 2 runs (3 to 12 atoms): 24 to 45 s each on 16 vCPUs (AMD EPYC, Intel Xeon).", "melt, quench and vibrations of the glass with PET-MAD, 6 runs (125 atoms): 2,406 to 3,298 s each on 4 vCPUs (AMD EPYC).", "r²SCAN relaxation of the glass in our DFT code, 6 runs (125 atoms): 117 to 375 s each on 16 vCPUs (AMD EPYC, Intel Xeon).", "levels of the glass in our DFT code, once with HSE06 and twice with dielectric-dependent PBE0, 6 runs (125 atoms): 243 to 320 s each on 16 vCPUs (AMD EPYC, Intel Xeon).", "melt and quench of the film with PET-MAD, 16 runs (162 atoms): 1,344 to 4,142 s each on 4 vCPUs (AMD EPYC, Intel Xeon).", "relaxation of the sheet on the film with PET-MAD and D3, 16 runs (198 atoms): 381 to 976 s each on 4 vCPUs (AMD EPYC).", "r²SCAN+rVV10 relaxation of the stack in our DFT code, 16 runs (198 atoms): 73 to 324 s each on 16 vCPUs (AMD EPYC, Intel Xeon)."]}